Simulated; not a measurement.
{"formula": "RbY(SeO3)2", "space_group": "Pnma", "property": "band gap under pressure", "method": {"name": "r²SCAN, from cells of slightly less and more volume with the shape and atoms relaxed, at 0 K", "program": "dft", "known_error": "In our tests of r²SCAN on nine mostly stiff crystals without moments, the gap's dE/d ln V was on average 1.0 eV from the measured one and its dE/dP 7 meV per GPa, though a soft crystal's error per GPa can be many times that."}, "notes": ["The remaining notes are on the crystal's structure and ground state.", "The gap in r²SCAN is typically 20 to 30% too narrow, by our tests."], "values": {"gap_slope_with_pressure_meV_per_GPa": -85.2, "gap_slope_with_log_volume_eV": 1.95, "least_direct_gap_slope_with_log_volume_eV": 2.26, "hydrostatic_bulk_modulus_GPa": 22.9}, "structure": {"cell": {"a": 13.838, "b": 5.78, "c": 8.812}, "sites": [["Rb", "4c", 0.1265, 0.25, 0.009], ["Y", "4c", 0.399, 0.25, 0.1904], ["Se", "4c", 0.2028, 0.25, 0.4824], ["Se", "4c", 0.4379, 0.25, 0.7856], ["O", "4c", 0.3191, 0.25, 0.4172], ["O", "4c", 0.4749, 0.25, 0.9677], ["O", "8d", -0.0001, 0.5216, 0.2122], ["O", "8d", 0.205, 0.0211, 0.6029]], "relaxed_in": "r²SCAN", "starting_structure": "a measured one from the Crystallography Open Database"}, "ground_state": {"method": "r²SCAN", "program": "dft", "energy_above_hull_meV_per_atom": 0, "band_gap_eV": 4.77, "magnetic_order": "none"}, "notes_on_the_results": {"notes": ["With 2% less and more volume (steps of 0.02 in ln V), and the shape and atoms relaxed, the pressure changes by +0.45 and −0.47 GPa, which is a bulk modulus of 22.9 GPa. Each 1% of volume changes a by 0.53%, b by −0.02% and c by 0.49%.", "The r²SCAN gap changes by −41 meV when squeezed and by +37 meV when stretched, so dE/d ln V is 1.95 eV and dE/dP is −85.2 meV per GPa.", "The least direct gap changes by −47 meV when squeezed and by +44 meV when stretched, so its dE/d ln V is 2.26 eV and its dE/dP is −98.9 meV per GPa."]}, "run_times": {"this_property": ["r²SCAN relaxation in a fixed cell, 6 runs (40 atoms, 60 k-points): from 28 s (5 steps) to 74 s (6 steps) on 16 vCPUs, summing to 5.2 min.", "r²SCAN single point with band energies, 3 runs (40 atoms, 12 k-points, bands at 29 k-points): 12 to 28 s each on 16 vCPUs, summing to 52 s.", "Together these used 98 vCPU-minutes."]}}